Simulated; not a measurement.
{"formula": "CuMg7O8", "space_group": "P4/mmm", "property": "surface energy and work function", "of": {"face": "(1 0 1)", "terminations": ["Mg2O2, with Mg2O2 at 0.94 Å and CuMgO2 at 1.88 Å beneath it as cut", "Mg2O2, with CuMgO2 at 0.94 Å beneath it as cut"]}, "method": {"name": "r²SCAN on a slab", "program": "dft", "known_error": "In our r²SCAN tests on four faces of Fe and Ni, work functions were 0.25 to 1.0 eV too low, and Fe's mean surface energy matched measurement; other magnets' are untested."}, "notes": ["The slab was started in the crystal's magnetic order, and no other was tried at the face.", "The surface stress is rough: in our test on one face of a metal, it went from 0.8 to 1.9 N/m with the mesh and the thickness.", "The moments are sizes, for each element's outermost atoms, however deep those lie. Each is within a sphere whose radius is about 0.4 of its atom's shortest bond, so a change in that bond at the face changes the value by that alone.", "The cut breaks 27.8 Mg–O (2.08 to 2.11 Å) and 2.5 Cu–O (2.11 Å) bonds per nm², for the two new faces together.", "The slab's two sides differ, so its energy and stress are their means, and any pair of numbers is in the order of the terminations.", "The slab is bare and stoichiometric. A learned potential (PET-OMat) chose its cut and starting positions, from which r²SCAN relaxed it, with its middle held. A reconstruction may have been missed, and no other thickness was tried.", "The remaining notes are on the crystal's structure and ground state.", "Without a U, r²SCAN can turn an insulating oxide or halide with moments into a metal.", "r²SCAN can give a metal moments that are too large, or that the real one lacks, and can choose the wrong order."], "caution": "The crystal's structure or ground state is in some doubt; see the notes after the results.", "values": {"mean_surface_energy_J_per_m2": 1.73, "work_function_eV": [3.63, 3.58], "mean_tensile_surface_stress_averaged_over_directions_N_per_m": 2.0, "outer_atoms_move_out_from_slab_middle_A": [{"Mg": -0.06, "O": {"least": 0.0, "greatest": 0.12}}, {"Mg": -0.08, "O": -0.01}], "moment_within_spheres_of_topmost_atoms_μB": [{"Cu": 0.65}, {"Cu": 0.56}], "their_moment_within_spheres_in_the_crystal_μB": [{"Cu": 0.65}, {"Cu": 0.65}]}, "structure": {"cell": {"a": 4.211, "c": 8.382}, "sites": [["Cu", "1a", 0, 0, 0], ["Mg", "1b", 0, 0, 0.5], ["Mg", "1c", 0.5, 0.5, 0], ["Mg", "1d", 0.5, 0.5, 0.5], ["Mg", "4i", 0, 0.5, 0.248], ["O", "2e", 0, 0.5, 0.5], ["O", "2f", 0, 0.5, 0], ["O", "2g", 0, 0, 0.2507], ["O", "2h", 0.5, 0.5, 0.2492]], "relaxed_in": "r²SCAN", "starting_structure": "a calculated one, made by putting other elements into a structure from the Materials Project or the Crystallography Open Database and relaxing it with the learned potential PET-OMat", "slab": {"atoms": 48, "thickness_A": 11.3, "surface_cell": {"a": 4.21, "b": 9.38, "gamma": 90.0}}}, "ground_state": {"method": "r²SCAN", "program": "dft", "energy_above_hull_meV_per_atom": 22, "magnetic_order": "ferromagnetic", "kind_of_order_is_decided_in_this_method": false}, "notes_on_the_results": {"notes": ["Another cut of this face gives 1.77 J/m², as the mean of its two sides.", "The remaining notes are on the crystal's structure and ground state.", "The magnetic order is undecided, since the lowest states are too close to rank with confidence.", "The Cu ions lie on a symmetry axis and, by a rough count from the net moment, may have their d level partly filled, and no run started from a Jahn–Teller distortion that alternates from ion to ion. So r²SCAN could have missed a gap that needs such a distortion, or an order of the orbitals or charges.", "The ground state's Fermi level lies about 1.2 eV below a gap of about 1.9 eV, with 1 hole between them for every 16 atoms."]}, "run_times": {"this_property": ["The learned potential PET-OMat, first guess at the structure, which DFT may not use (16 atoms): 9 s on 4 vCPUs (AMD EPYC).", "The learned potential PET-OMat, screening and relaxations of candidate slabs, 3 runs (at most 96 atoms): from 27 s (1 face) to 88 s (12 faces) on 16 vCPUs (Intel Xeon), summing to 2.4 min.", "r²SCAN relaxation in a fixed cell, 4 runs (spin-polarised, cell with vacuum): from 33 s (32 atoms, 81 k-points, 4 steps) to 2.6 min (48 atoms, 36 k-points, 5 steps) on 16 vCPUs (AMD EPYC), summing to 6.7 min.", "r²SCAN single point, 7 runs (spin-polarised): from 26 s (16 atoms, 1,352 k-points) to 3.7 min (48 atoms, 78 k-points, cell with vacuum) on 16 vCPUs (AMD EPYC), summing to 11 min.", "Together these used 5.3 vCPU-hours.", "These runs were for 4 cuts of its faces together."]}}